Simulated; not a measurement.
{"formula": "SrZrO3", "space_group": "Cmcm", "property": "surface energy and band edges", "of": {"face": "(0 0 1)", "terminations": ["Sr2O2, with O at 1.69 Å beneath it as cut", "O, with Zr2O2 at 0.36 Å beneath it as cut"]}, "method": {"name": "r²SCAN on a slab, with HSE06 for the band edges that are marked so", "program": "dft", "known_error": "In our tests on ten faces, ionisation energies were on average 0.4 eV off in HSE06 and 0.8 in r²SCAN, and up to 1.1 and 1.7 too low (MgO), and seven faces' affinities 0.3 and 0.4 eV off on average, and up to 0.9 and 1.2; the surface energy is untested."}, "notes": ["The band edges are the crystal's own, and leave out the face's states in the gap, which either side may hold.", "The cut breaks 20.7 Sr–O (2.51 to 3.15 Å) and 5.9 Zr–O (2.10 Å) bonds per nm², for the two new faces together.", "The slab's two sides differ, so its energy and stress are their means, and any pair of numbers is in the order of the terminations.", "The slab is bare and stoichiometric. A learned potential (PET-OMat) chose its cut and starting positions, from which r²SCAN relaxed it, with its middle held. A reconstruction may have been missed.", "The remaining notes are on the crystal's structure and ground state.", "A real form can lie above another if it is made at high pressure or temperature. DFT can also misrank two forms, as r²SCAN puts rutile above anatase, and hcp Co above bcc.", "The gap in r²SCAN is typically 20 to 30% too narrow, by our tests."], "values": {"mean_surface_energy_J_per_m2": 1.21, "ionisation_energy_eV": [4.3, 5.82], "electron_affinity_eV": [0.21, 1.73], "ionisation_energy_hse06_eV": [4.97, 6.43], "electron_affinity_hse06_eV": [-0.12, 1.34], "filled_surface_states_above_valence_top_eV": 0.67, "mean_tensile_surface_stress_averaged_over_directions_N_per_m": 1.0, "outer_atoms_move_out_from_slab_middle_A": [{"Sr": -0.17, "O": -0.01}, {"O": 0.04}]}, "structure": {"cell": {"a": 8.176, "b": 8.267, "c": 8.24}, "sites": [["Sr", "4c", 0, 0.0063, 0.25], ["Sr", "4c", 0, 0.5116, 0.25], ["Zr", "8d", 0.25, 0.25, 0], ["O", "8e", 0.2088, 0, 0], ["O", "8f", 0, 0.2882, 0.0443], ["O", "8g", 0.2036, 0.7453, 0.25]], "relaxed_in": "r²SCAN", "starting_structure": "a calculated one from the Materials Project", "slab": {"atoms": 60, "thickness_A": 24.7, "surface_cell": {"a": 5.81, "b": 5.81, "gamma": 90.6}}}, "ground_state": {"method": "r²SCAN", "program": "dft", "energy_above_hull_meV_per_atom": 7, "magnetic_order": "none"}, "notes_on_the_results": {"notes": ["The remaining notes are on the crystal's structure and ground state.", "The crystal lies 7 meV per atom above another structure of this formula, a measured one (COD 1528398) in space group Pnma."]}, "run_times": {"this_property": ["The learned potential PET-OMat, first guess at the structure, which DFT may not use (20 atoms): 8 s on 4 vCPUs (AMD EPYC).", "The learned potential PET-OMat, screening and relaxations of candidate slabs, 3 runs (at most 128 atoms): from 2.4 min (1 face) to 11 min (12 faces) on 16 vCPUs (AMD EPYC), summing to 16 min.", "r²SCAN single point, 9 runs (cell with vacuum): from 16 s (60 atoms, 9 k-points) to 36 s (100 atoms, 9 k-points) on 16 vCPUs, summing to 4.4 min.", "r²SCAN single point, 6 runs: from 13 s (20 atoms, 48 k-points) to 50 s (60 atoms, 4 k-points, cell with vacuum) on 4 vCPUs (AMD EPYC), summing to 3.0 min.", "r²SCAN relaxation in a fixed cell, 6 runs (cell with vacuum): from 22 s (40 atoms, 9 k-points, 6 steps) to 54 s (100 atoms, 4 k-points, 5 steps) on 16 vCPUs, summing to 3.5 min.", "r²SCAN single point with band energies, 3 runs (cell with vacuum): from 52 s (60 atoms, 16 k-points, bands at 24 k-points) to 1.9 min (100 atoms, 9 k-points, bands at 16 k-points) on 16 vCPUs, summing to 3.9 min.", "r²SCAN single point with band energies (20 atoms, 32 k-points, bands at 1 k-point): 12 s on 4 vCPUs (AMD EPYC).", "HSE06 single point with band energies (20 atoms, 32 k-points, bands at 1 k-point): 22 s on 16 vCPUs (AMD EPYC).", "HSE06 single point, 3 runs (cell with vacuum): from 5.2 min (40 atoms, 9 k-points) to 15 min (60 atoms, 4 k-points) on 16 vCPUs (AMD EPYC), summing to 28 min.", "Together these used 15 vCPU-hours.", "These runs were for 3 cuts of its faces together."]}}